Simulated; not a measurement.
{"formula": "Ca2CrZrO6", "space_group": "P2_1/c", "property": "refractive index and optical absorption", "method": {"name": "r²SCAN+U by independent particles, moved to HSE06's gap, without excitons, local fields, phonons or spin–orbit coupling", "program": "dft", "known_error": "We have no test on magnets, and in our tests on 54 other crystals with direct gaps over 1.2 eV, it missed the refractive index measured below the gap by 3% on average."}, "notes": ["The onsets share the error of HSE06's gap. In our tests on 44 magnetic insulators of 3d metals, HSE06 missed the measured gap, mostly an edge of absorption, by 0.7 eV on average, and was usually too wide.", "Coordinates of k are in the reciprocal axes of the conventional cell.", "The remaining notes are on the crystal's structure and ground state.", "r²SCAN+U can choose the wrong magnetic order, or give one to a crystal that really has none."], "caution": "Some of these results are doubtful; see the notes after them.", "values": {"refractive_index_at_long_wavelengths": 2.2, "electronic_permittivity": 4.85, "refractive_index_at_589_nm": 2.38, "refractive_index_at_589_nm_by_polarisation": {"along b": 2.28, "at 8° from a": 2.36, "nearly perpendicular to the ab plane": 2.48}, "birefringence_at_long_wavelengths": 0.114, "birefringence_at_589_nm": 0.199, "abbe_number": null, "onset_of_direct_absorption_at_1_per_μm_eV": 2.55, "onset_above_band_gap_eV": 0.24, "onset_of_direct_absorption_at_10_per_μm_eV": 2.65, "direct_absorption_at_589_nm_per_μm": 0, "efficiency_of_an_ideal_solar_cell_0.5_μm_thick_by_direct_absorption_percent": 9.6}, "structure": {"cell": {"a": 5.437, "b": 5.587, "c": 9.401, "beta": 124.96}, "sites": [["Ca", "4e", 0.2365, 0.0479, 0.7489], ["Cr", "2a", 0, 0, 0], ["Zr", "2d", 0.5, 0, 0.5], ["O", "4e", 0.1503, 0.2136, 0.451], ["O", "4e", 0.2357, 0.6966, 0.4553], ["O", "4e", 0.3252, 0.0259, 0.2371]], "relaxed_in": "r²SCAN+U (U = 1 eV on Cr)", "starting_structure": "a calculated one from the Alexandria database"}, "ground_state": {"method": "r²SCAN+U", "program": "dft", "energy_above_hull_meV_per_atom": 43, "magnetic_order": "ferromagnetic"}, "notes_on_the_results": {"notes": ["Every transition is moved up by 1.67 eV, which makes the least direct gap 2.54 eV, as in HSE06. The band gap in HSE06 is 2.31 eV, and without phonons nothing is absorbed between the two.", "The transition across r²SCAN+U's least direct gap, at the zone-boundary point k = (0.5, 0, 0), is forbidden or nearly so: its Kane energy 2|p|²/m is under 0.01 eV. No transition at that point up to 3.0 eV higher has a mean Kane energy of 1 eV.", "The polarisations' onsets lie close together: their spread, from where one reaches 1 per μm to where all do, is 0.03 eV.", "Up to 10 eV, the mean ε₂, smoothed, has peaks of 4.1 at 2.8 eV, 2.1 at 3.9 eV, 5.2 at 6.9 eV and 6.6 at 8.1 eV.", "The mean index rises by 0.4901 from 656 to 486 nm, for an Abbe number of 2.8, which doesn't count, since the crystal absorbs at or near those wavelengths.", "Sunlight (AM1.5G) offers 8.8 mA/cm² above the band gap of 2.31 eV, of which a film 500 nm thick on a mirror, with no reflection at its front, absorbs 5.2 by direct transitions. With only the radiative loss of a perfect absorber with that gap, a film's efficiency would be 9.6%. That is as uncertain as the absorption near the edge.", "The shift exceeds the gap that it corrects, so the strength of the absorption near the edge is uncertain. Where that absorption is strong, the index is uncertain too, even at long wavelengths. In a magnet one shift for all transitions is crude, and those within an ion's own shell, which colour many such crystals, are missing.", "The remaining notes are on the crystal's structure and ground state.", "In our tests on oxides of tetravalent or pentavalent Cr, so narrow a gap in r²SCAN with a U was typically a quarter of HSE06's. So it may be several times too narrow, though the only one that we could set against measurement was too wide."]}, "run_times": {"this_property": ["HSE06 single point with band energies (20 atoms, 36 k-points, bands at 9 k-points, spin-polarised): 94 s on 16 vCPUs (AMD EPYC).", "r²SCAN+U single point with independent-particle optics, 2 runs (20 atoms, 192 k-points, spin-polarised): 62 s (1 k-point for the optics, 66 empty bands) and 20 min (94 empty bands) on 16 vCPUs (AMD EPYC).", "Together these used 6.0 vCPU-hours."]}}